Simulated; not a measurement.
{"series": "A free film of a compound in the phase polar orthorhombic (Pca2₁) with (110) faces, 10 layers of cations thick, at its crystal's own lattice, bare", "what_changes": "the compound", "about": "These values are gathered from the members' own records, and the series may have further members that aren't given here. A pair of members is compared in the methods that have both. The methods disagree on it if two put it in opposite orders, each by more than any stated margin, and it's otherwise too close to tell if one is within that margin. Signs are counted likewise. A percentage is null where the mean size is within the margin. Agreement between methods doesn't show that they're right.", "quantities": [{"quantity": "the mean surface energy of its two faces, in J/m²", "methods_and_checks": ["Single points, in VASP unless another code is named, on r²SCAN+rVV10 structures that the learned potential PET-MAD searched, at 0 K with static nuclei. One-shot HSE06 is HSE06's energy and levels on r²SCAN+rVV10's orbitals, without self-consistency. r²SCAN+rVV10's bare surface energies, as means over Wulff shapes, against 17 measured on oxides, nearly all by calorimetry on powders: 28% off on average (our mark is 25%), and 7 are too large in size; the changes between them are 79% off (mark 50%), and 37 of 49 go the right way. This missed our marks. The measurements disagree too: monoclinic ZrO2 has 3.45 J/m² by its heat of solution (Radha et al., 2009), and 1.93 by that of adsorbing water (Drazin and Castro, 2015). r²SCAN+rVV10's shifts of the outer atoms, against 18 from diffraction on TiO2, Al2O3, MgO and ZnO: 64% off on average (our mark is 40%), and 12 are too large in size; 16 of 18 have the right sign. This missed our marks. A search with twice the effort, from another seed, found a lower form, by over 0.02 J/m², in 0 of 40 bare films that keep their phase. The largest gain was 0.00 J/m², or 0% of their mean surface energy. The records give the forms so found, but a film with no such start may have missed as much."], "members": [{"member": "HfO2", "r²SCAN+rVV10": 2.077, "r²SCAN": 1.826, "PBEsol": 1.685, "LDA": 1.875, "one-shot HSE06": 1.675, "PBEsol in Quantum ESPRESSO": 1.674}, {"member": "ZrO2", "r²SCAN+rVV10": 1.888, "r²SCAN": 1.656, "PBEsol": 1.529, "LDA": 1.723, "one-shot HSE06": 1.534}, {"member": "Hf0.5Zr0.5O2", "r²SCAN+rVV10": 1.966, "r²SCAN": 1.726, "PBEsol": 1.594, "LDA": 1.786, "one-shot HSE06": 1.595}], "agreement": {"margin": 0.02, "all methods": {"on_each_member's_sign": {"agree": 3, "disagree": 0}, "on_each_pair's_order": {"agree": 3, "disagree": 0}}, "r²SCAN against r²SCAN+rVV10": {"on_each_member's_sign": {"agree": 3, "disagree": 0}, "on_each_pair's_order": {"agree": 3, "disagree": 0}, "mean_difference": -0.241, "mean_absolute_difference_as_percent_of_the_mean_size": 12.2, "mean_absolute_difference_in_changes_between_members_as_percent_of_their_mean_size": 10.1}, "PBEsol against r²SCAN+rVV10": {"on_each_member's_sign": {"agree": 3, "disagree": 0}, "on_each_pair's_order": {"agree": 3, "disagree": 0}, "mean_difference": -0.374, "mean_absolute_difference_as_percent_of_the_mean_size": 18.9, "mean_absolute_difference_in_changes_between_members_as_percent_of_their_mean_size": 17.5}, "LDA against r²SCAN+rVV10": {"on_each_member's_sign": {"agree": 3, "disagree": 0}, "on_each_pair's_order": {"agree": 3, "disagree": 0}, "mean_difference": -0.182, "mean_absolute_difference_as_percent_of_the_mean_size": 9.2, "mean_absolute_difference_in_changes_between_members_as_percent_of_their_mean_size": 19.6}, "one-shot HSE06 against r²SCAN+rVV10": {"on_each_member's_sign": {"agree": 3, "disagree": 0}, "on_each_pair's_order": {"agree": 3, "disagree": 0}, "mean_difference": -0.376, "mean_absolute_difference_as_percent_of_the_mean_size": 19.0, "mean_absolute_difference_in_changes_between_members_as_percent_of_their_mean_size": 25.4}}}, {"quantity": "the film's energy over the compound's usual crystal, in meV per cation", "methods_and_checks": ["Single points, in VASP unless another code is named, on r²SCAN+rVV10 structures that the learned potential PET-MAD searched, at 0 K with static nuclei. One-shot HSE06 is HSE06's energy and levels on r²SCAN+rVV10's orbitals, without self-consistency. r²SCAN+rVV10's bare surface energies, as means over Wulff shapes, against 17 measured on oxides, nearly all by calorimetry on powders: 28% off on average (our mark is 25%), and 7 are too large in size; the changes between them are 79% off (mark 50%), and 37 of 49 go the right way. This missed our marks. The measurements disagree too: monoclinic ZrO2 has 3.45 J/m² by its heat of solution (Radha et al., 2009), and 1.93 by that of adsorbing water (Drazin and Castro, 2015). r²SCAN+rVV10's shifts of the outer atoms, against 18 from diffraction on TiO2, Al2O3, MgO and ZnO: 64% off on average (our mark is 40%), and 12 are too large in size; 16 of 18 have the right sign. This missed our marks. A search with twice the effort, from another seed, found a lower form, by over 0.02 J/m², in 0 of 40 bare films that keep their phase. The largest gain was 0.00 J/m², or 0% of their mean surface energy. The records give the forms so found, but a film with no such start may have missed as much."], "members": [{"member": "HfO2", "r²SCAN+rVV10": 517.9, "r²SCAN": 477.5, "PBEsol": 443.7, "LDA": 475.6, "one-shot HSE06": 453.3}, {"member": "ZrO2", "r²SCAN+rVV10": 472.8, "r²SCAN": 434.2, "PBEsol": 406.9, "LDA": 439.9, "one-shot HSE06": 418.2}, {"member": "Hf0.5Zr0.5O2", "r²SCAN+rVV10": 491.2, "r²SCAN": 451.8, "PBEsol": 422.0, "LDA": 454.4, "one-shot HSE06": 433.3}], "agreement": {"margin": 3.0, "all methods": {"on_each_member's_sign": {"agree": 3, "disagree": 0}, "on_each_pair's_order": {"agree": 3, "disagree": 0}}, "r²SCAN against r²SCAN+rVV10": {"on_each_member's_sign": {"agree": 3, "disagree": 0}, "on_each_pair's_order": {"agree": 3, "disagree": 0}, "mean_difference": -39.5, "mean_absolute_difference_as_percent_of_the_mean_size": 8.0, "mean_absolute_difference_in_changes_between_members_as_percent_of_their_mean_size": 4.0}, "PBEsol against r²SCAN+rVV10": {"on_each_member's_sign": {"agree": 3, "disagree": 0}, "on_each_pair's_order": {"agree": 3, "disagree": 0}, "mean_difference": -69.8, "mean_absolute_difference_as_percent_of_the_mean_size": 14.1, "mean_absolute_difference_in_changes_between_members_as_percent_of_their_mean_size": 18.4}, "LDA against r²SCAN+rVV10": {"on_each_member's_sign": {"agree": 3, "disagree": 0}, "on_each_pair's_order": {"agree": 3, "disagree": 0}, "mean_difference": -37.3, "mean_absolute_difference_as_percent_of_the_mean_size": 7.6, "mean_absolute_difference_in_changes_between_members_as_percent_of_their_mean_size": 20.8}, "one-shot HSE06 against r²SCAN+rVV10": {"on_each_member's_sign": {"agree": 3, "disagree": 0}, "on_each_pair's_order": {"agree": 3, "disagree": 0}, "mean_difference": -59.0, "mean_absolute_difference_as_percent_of_the_mean_size": 12.0, "mean_absolute_difference_in_changes_between_members_as_percent_of_their_mean_size": 22.2}}}, {"quantity": "the film's gap, in eV", "methods_and_checks": ["Single points, in VASP unless another code is named, on r²SCAN+rVV10 structures that the learned potential PET-MAD searched, at 0 K with static nuclei. One-shot HSE06 is HSE06's energy and levels on r²SCAN+rVV10's orbitals, without self-consistency. The crystals' ionisation energies in HSE06, one-shot or self-consistent, against 9 from photoemission on oxides and GaN: 7% off on average (our mark is 10%), and 3 are too large in size; the changes between them are 71% off (mark 50%), and 24 of 27 go the right way. This missed our marks. A search with twice the effort, from another seed, found a lower form, by over 0.02 J/m², in 0 of 40 bare films that keep their phase. The largest gain was 0.00 J/m², or 0% of their mean surface energy. The records give the forms so found, but a film with no such start may have missed as much. One-shot gaps are wider than self-consistent ones by 10% in TiO2, 32% in CeO2, and within 5% of them in our other compounds that had both."], "members": [{"member": "HfO2", "r²SCAN+rVV10": 4.25, "one-shot HSE06": 5.22}, {"member": "ZrO2", "r²SCAN+rVV10": 3.98, "one-shot HSE06": 5.17}, {"member": "Hf0.5Zr0.5O2", "r²SCAN+rVV10": 4.01, "one-shot HSE06": 5.21}], "agreement": {"margin": 0.05, "one-shot HSE06 against r²SCAN+rVV10": {"on_each_member's_sign": {"agree": 3, "disagree": 0}, "on_each_pair's_order": {"agree": 0, "disagree": 0, "too_close_to_tell": 3}, "mean_difference": 1.12, "mean_absolute_difference_as_percent_of_the_mean_size": 27.5, "mean_absolute_difference_in_changes_between_members_as_percent_of_their_mean_size": 85.2}}}, {"quantity": "the crystal's ionisation energy through the film's faces, as their mean, in eV", "methods_and_checks": ["Single points, in VASP unless another code is named, on r²SCAN+rVV10 structures that the learned potential PET-MAD searched, at 0 K with static nuclei. One-shot HSE06 is HSE06's energy and levels on r²SCAN+rVV10's orbitals, without self-consistency. The crystals' ionisation energies in HSE06, one-shot or self-consistent, against 9 from photoemission on oxides and GaN: 7% off on average (our mark is 10%), and 3 are too large in size; the changes between them are 71% off (mark 50%), and 24 of 27 go the right way. This missed our marks. A search with twice the effort, from another seed, found a lower form, by over 0.02 J/m², in 0 of 40 bare films that keep their phase. The largest gain was 0.00 J/m², or 0% of their mean surface energy. The records give the forms so found, but a film with no such start may have missed as much. One-shot gaps are wider than self-consistent ones by 10% in TiO2, 32% in CeO2, and within 5% of them in our other compounds that had both."], "members": [{"member": "HfO2", "r²SCAN+rVV10": 6.25, "one-shot HSE06": 7.0}, {"member": "ZrO2", "r²SCAN+rVV10": 6.11, "one-shot HSE06": 6.85}, {"member": "Hf0.5Zr0.5O2", "r²SCAN+rVV10": 6.16, "one-shot HSE06": 6.91}], "agreement": {"margin": 0.05, "one-shot HSE06 against r²SCAN+rVV10": {"on_each_member's_sign": {"agree": 3, "disagree": 0}, "on_each_pair's_order": {"agree": 2, "disagree": 0, "too_close_to_tell": 1}, "mean_difference": 0.747, "mean_absolute_difference_as_percent_of_the_mean_size": 12.1, "mean_absolute_difference_in_changes_between_members_as_percent_of_their_mean_size": 7.1}}}, {"quantity": "the mean surface stress, in N/m", "methods_and_checks": ["Single points, in VASP unless another code is named, on r²SCAN+rVV10 structures that the learned potential PET-MAD searched, at 0 K with static nuclei. One-shot HSE06 is HSE06's energy and levels on r²SCAN+rVV10's orbitals, without self-consistency. It hasn't been checked against measurements. A search with twice the effort, from another seed, found a lower form, by over 0.02 J/m², in 0 of 40 bare films that keep their phase. The largest gain was 0.00 J/m², or 0% of their mean surface energy. The records give the forms so found, but a film with no such start may have missed as much."], "members": [{"member": "HfO2", "r²SCAN+rVV10": -0.97}, {"member": "ZrO2", "r²SCAN+rVV10": -0.78}, {"member": "Hf0.5Zr0.5O2", "r²SCAN+rVV10": -0.91}]}, {"quantity": "the polar shift in the film's middle, as a percentage of the crystal's", "methods_and_checks": ["Single points, in VASP unless another code is named, on r²SCAN+rVV10 structures that the learned potential PET-MAD searched, at 0 K with static nuclei. One-shot HSE06 is HSE06's energy and levels on r²SCAN+rVV10's orbitals, without self-consistency. It hasn't been checked against measurements. A search with twice the effort, from another seed, found a lower form, by over 0.02 J/m², in 0 of 40 bare films that keep their phase. The largest gain was 0.00 J/m², or 0% of their mean surface energy. The records give the forms so found, but a film with no such start may have missed as much."], "members": [{"member": "HfO2", "r²SCAN+rVV10": 100.0}, {"member": "ZrO2", "r²SCAN+rVV10": 100.0}, {"member": "Hf0.5Zr0.5O2", "r²SCAN+rVV10": 100.0}]}]}